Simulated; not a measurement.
{"formula": "MnNb3(PO4)6", "space_group": "P1", "property": "magnetic ordering temperature, exchange couplings and magnons", "method": {"name": "r²SCAN+U (U = 1.7 eV on Mn) fit to collinear orders' energies, with a classical Monte Carlo", "program": "The DFT code and UppASD 6.0.2", "known_error": "On oxides and fluorides with a U it was mostly too low, and came within a quarter of the measured ordering temperature for 7 of 9 in our first test but only 1 of 11 in a second, where it gave 0.1 to 2 times the measured one, and it was far too high for a ferromagnetic iodide."}, "notes": ["These values belong to the calculated collinear order, which may well not be the real one, and another order would have others.", "The couplings are from the energies of collinear orders, with the relaxed crystal held. 14 runs were made, in cells of up to 68 atoms. The k-meshes have 12 points.", "The Curie–Weiss temperature is much rougher than an ordering temperature, and can have the wrong sign where couplings compete.", "With the same couplings, quantum spins S would have mean-field and Curie–Weiss temperatures (S + 1)/S times as large as these classical ones.", "With a U the couplings and magnons may still be too strong. Classical spins order too low, which can hide that in the temperature.", "The remaining notes are on the crystal's structure and ground state.", "In our tests on oxides, the gap in r²SCAN with a U missed measured ones by 0.5 eV on average, and was about as often too wide as too narrow.", "r²SCAN+U can choose the wrong magnetic order, or give one to a crystal that really has none.", "With a U, an order of the d orbitals can distort a crystal far more than it really does."], "caution": "Some of these results are doubtful; see the notes after them.", "structure": {"cell": {"a": 8.58, "b": 8.626, "c": 8.874, "alpha": 90.77, "beta": 118.07, "gamma": 119.61}, "sites": [["Mn", "1a", 0, 0, 0], ["Nb", "1a", 0.4242, 0.7113, 0.1406], ["Nb", "1a", 0.4297, 0.2137, 0.6488], ["Nb", "1a", 0.9934, 0.4965, 0.4933], ["P", "1a", 0.2044, 0.8231, 0.3159], ["P", "1a", 0.2052, 0.89, 0.8239], ["P", "1a", 0.488, 0.3802, 0.3121], ["P", "1a", 0.4962, 0.6112, 0.8166], ["P", "1a", 0.9314, 0.1048, 0.309], ["P", "1a", 0.9306, 0.3211, 0.8225], ["O", "1a", 0.0431, 0.8922, 0.847], ["O", "1a", 0.0477, 0.841, 0.1594], ["O", "1a", 0.0811, 0.6387, 0.3489], ["O", "1a", 0.0855, 0.729, 0.6525], ["O", "1a", 0.1148, 0.5042, 0.9843], ["O", "1a", 0.1264, 0.1361, 0.4817], ["O", "1a", 0.285, 0.5591, 0.6463], ["O", "1a", 0.3187, 0.2072, 0.1517], ["O", "1a", 0.3443, 0.0738, 0.7972], ["O", "1a", 0.3451, 0.9858, 0.4925], ["O", "1a", 0.3604, 0.864, 0.9841], ["O", "1a", 0.3639, 0.8117, 0.2875], ["O", "1a", 0.4682, 0.6111, 0.9764], ["O", "1a", 0.4705, 0.55, 0.2837], ["O", "1a", 0.4941, 0.3523, 0.4853], ["O", "1a", 0.5109, 0.4418, 0.7918], ["O", "1a", 0.6808, 0.7918, 0.8428], ["O", "1a", 0.7093, 0.4441, 0.349], ["O", "1a", 0.7195, 0.2787, 0.7965], ["O", "1a", 0.73, 0.9197, 0.2748], ["O", "1a", 0.9067, 0.2647, 0.3438], ["O", "1a", 0.921, 0.365, 0.6512], ["O", "1a", 0.9516, 0.1076, 0.1487], ["O", "1a", 0.952, 0.1609, 0.8419]], "relaxed_in": "r²SCAN+U (U = 1.7 eV on Mn)", "starting_structure": "a calculated one from the Materials Project"}, "values": {"curie_temperature_K": null}, "ground_state": {"method": "r²SCAN+U", "program": "dft", "energy_above_hull_meV_per_atom": 0, "magnetic_order": "ferromagnetic", "kind_of_order_is_decided_in_this_method": false}, "notes_on_the_results": {"notes": ["The fit is too poor for any of the figures below to be given as a value. Such a misfit comes from couplings of more than two spins, from orbitals that are filled differently in different orders, or from longer couplings than could be fitted.", "They are fitted to E = −Σ J e·e over pairs of unit vectors, so a positive J favours parallel spins. There are 6 couplings, out to 9.0 Å, which take in those of longer bonds. Of the couplings, 3 are too small to tell from none, and taken as none. The fit misses the energies by 0.01 meV per spin, where those energies span 0.13 meV per spin. The spins are Mn 4.0 μB, by the orders' net moments.", "The chief couplings in meV, each with the first atom's number of such neighbours: Mn–Mn +0.02 (2 at 8.58 Å), +0.02 (2 at 8.87 Å), +0.02 (2 at 8.94 Å).", "All of one atom's couplings add up to: Mn +0.12 meV.", "In the model this order is stable against every small turn, so no spiral, canting or other order lies lower.", "In a classical Monte Carlo (UppASD) it orders at 0.34 K, against 0.48 K in mean field. The order's stiffness depends on distant couplings, which stand in for all longer ones, so the Monte Carlo's figure is rough. The Curie–Weiss temperature is +0.48 K.", "Magnons, by UppASD's linear spin-wave theory without anisotropy: their band is 0.12 meV wide, and the stiffness D of ħω = Dq² is 0.63 meV Å², the geometric mean of three principal values that run from 0.23 to 1.4. That is an exchange stiffness A of 0.00 pJ/m. But the long waves depend too much on distant couplings for that to be given as a value.", "The remaining notes are on the crystal's structure and ground state.", "The crystal's relaxation began in space group R3 with 34 atoms in the primitive cell, and didn't keep that symmetry.", "The magnetic order is undecided, since the lowest states are too close to rank with confidence. The spins lie 8.6 Å or more apart and hardly couple, so they would be paramagnetic at all but the lowest temperatures.", "The gap depends on the order: in r²SCAN+U and on the same k-points, another state, with opposed spins and no net moment, has a gap that is 0.09 eV wider."]}, "run_times": {"this_property": ["r²SCAN+U single point, 14 runs (68 atoms, 12 k-points, spin-polarised): 38 to 66 s each on 16 vCPUs (AMD EPYC), summing to 12 min.", "UppASD, classical Heisenberg Monte Carlo temperature scan with the model's ground state and spin waves (1 spin and 3 couplings per cell, supercells of some thousands of spins): 14 s on 16 vCPUs (Intel Xeon).", "Together these used 3.1 vCPU-hours."]}}